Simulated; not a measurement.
{"formula": "C", "space_group": "Fd-3m", "property": "the optical frequencies, with the atoms that move in each", "method": {"name": "lattice dynamics at Γ, starting from the crystal as relaxed in r²SCAN+rVV10", "program": "our DFT code", "run_in": "r²SCAN+rVV10", "as_run": ["Our DFT code calculated the vibrations at Γ from displacements in r²SCAN+rVV10, for the relaxed crystal."], "in_general": "The harmonic frequencies at the zone centre of the primitive cell are calculated in the ground state's own method and magnetic order, for a metal or an insulator. They leave out the longitudinal shift, anharmonicity and the rest of the zone, so they can't show that a crystal is stable. Against 15 or more crystals' measurements, r²SCAN's and HSE06's highest frequency was typically 2 or 3% off, more if soft. Our DFT code gives the force constants, or VASP the forces on displaced atoms, from which our own scripts take them. The scripts impose the crystal's symmetry and the acoustic sum rule, and find the modes."}, "notes": ["Our DFT code calculated the vibrations at Γ from displacements in r²SCAN+rVV10, for the relaxed crystal."], "structure": {"origin_choice": 2, "cell": {"a": 3.558}, "sites": [["C", "8a", 0.125, 0.125, 0.125]], "relaxed_in": "r²SCAN+rVV10", "starting_structure": "a measured one from the Crystallography Open Database"}, "values": {"lowest_optical_vibration_at_Γ_in_cm⁻¹": 1326, "highest_vibration_at_Γ_without_the_longitudinal_shift_in_cm⁻¹": 1326}, "notes_on_the_results": {"notes": ["Optical vibrations at Γ in cm⁻¹: 1326 (×3).", "The root mean square of all the frequencies at Γ, with the three acoustic ones as zero, is 938 cm⁻¹."]}, "run_times": {"this_calculation": ["Our DFT code, r²SCAN+rVV10 finite-difference Γ-point phonons with their ground state (2 atoms, 9×9×9 k-mesh): 3 s on 4 vCPUs (Intel Xeon)."]}}